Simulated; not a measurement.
{"formula": "BiAlO3", "space_group": "I4/mcm", "property": "spin–orbit splittings at the band edges", "method": {"name": "r²SCAN with spin–orbit coupling", "program": "dft", "known_error": "In our tests on 11 semiconductors with no atom heavier than tellurium, r²SCAN's split-off energies were typically 5% under the measured ones (in Carrier and Wei, arXiv:cond-mat/0403409), while its gaps are usually too narrow, and its spin splittings have had only one test against measurement (Sakano et al., arXiv:1205.3005)."}, "notes": ["The bands, and so the gap, were made self-consistent with spin–orbit coupling, with no atom moved.", "The crystal has an inversion, which with time reversal keeps every level twofold, so no band's spins are split.", "Coordinates of k are in the reciprocal axes of the conventional cell.", "The remaining notes are on the crystal's structure and ground state.", "With spin–orbit coupling a gap in r²SCAN is usually too narrow, so it needn't be nearer the real one than the gap without."], "caution": "The crystal's structure or ground state is in some doubt; see the notes after the results.", "values": {"r²SCAN_gap_without_the_coupling_eV": 2.05, "r²SCAN_gap_with_the_coupling_eV": 1.61, "valence_top_at": "near k = (0, 0, 0.71)", "conduction_bottom_at": "zone-boundary point k = (0.5, 0.5, 0)", "valence_spin_splitting_meV": 0, "valence_spin_splitting_coefficient_α_eV_Å": 0, "conduction_spin_splitting_meV": 0, "conduction_spin_splitting_coefficient_α_eV_Å": 0}, "structure": {"cell": {"a": 5.301, "c": 7.617}, "sites": [["Bi", "4b", 0, 0.5, 0.25], ["Al", "4c", 0, 0, 0], ["O", "4a", 0, 0, 0.25], ["O", "8h", 0.2045, 0.7045, 0]], "relaxed_in": "r²SCAN", "starting_structure": "a calculated one from the Open Quantum Materials Database"}, "ground_state": {"method": "r²SCAN", "program": "dft", "energy_above_hull_meV_per_atom": 93, "magnetic_order": "none"}, "notes_on_the_results": {"notes": ["Without the coupling, neither edge is a threefold level that lies clear of the other bands, so no split-off energy is given.", "The remaining notes are on the crystal's structure and ground state.", "Another structure of this formula, one built by analogy with a form of BiGaO₃, in space group Pcca, lies 46 meV per atom below the crystal.", "Another structure of this formula, a measured one (COD 4002369) in space group R3c, lies 39 meV per atom below the crystal.", "Without spin–orbit coupling, a wide gap in r²SCAN of an oxide of Bi is typically within about 10% of the measured edge of absorption."]}, "run_times": {"this_property": ["r²SCAN+SOC single point with band energies (10 atoms, 72 k-points, with a search for the band edges over many further k-points): 8 s on 16 vCPUs (AMD EPYC)."]}}